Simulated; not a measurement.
{"guest": "F", "face": "Mo(100)", "about": "F on the face and between the atoms under it. That bears on whether it gathers at the face of a growing film of Mo, or is buried in it.", "coverage": "4 F atoms in the cell, or 5.0 on each nm². One goes under the face while the others stay on their sites.", "method": "Plane-wave PAW DFT in VASP 6.6.1, with its usual datasets at 450 eV. rev-vdW-DF2 made the structures, from the proposals of the learned potential PET-MAD. RPBE, BEEF-vdW and r²SCAN+rVV10 are single points on those, with all lengths scaled to each one's own lattice. The face is an ideal one, in a small cell with no other defect, and energies are electronic unless they say otherwise. The slab is Mo56, 9.3 Å thick with its lowest 16 atoms held, in a cell of 0.79 nm² by 22.9 Å. Its k-mesh is 3×3 for structures and 4×4 shifted for energies, which are extrapolated from a Gaussian smearing of 0.2 eV, and have a dipole correction. The slab's runs have no spin, and each state was tested for a magnet from one start in rev-vdW-DF2. Against rev-vdW-DF2's, lengths are +0.9% in RPBE, +0.6% in BEEF-vdW, +0.0% in r²SCAN+rVV10. A depth is measured from the surface that a ball of radius 4 Å traces as it rolls over the film's nuclei. An atom is on the face where that is negative, shallow down to 2.15 Å, and deep from there to 4.3 Å.", "search": "PET-MAD relaxed 64 layers on the lone atom's sites, and DFT 3 of them. The layer is the lowest whose atoms all stay apart and on the face. The atom that goes under is PET-MAD's most weakly bound, among those whose removal moves no other by over 0.9 Å, if there are any. PET-MAD relaxed 345 starts of that atom, on the face and under it, and found 42 minima that leave the other atoms on their sites. DFT relaxed the lowest few of each zone, and also started in up to three shallow holes where PET-MAD has no minimum. A zone's state is the lowest that ended there. Any structure in which whole planes of the film had slid was set aside, even if lower, since these values are for the unfaulted film. PET-MAD then tried 96 bands between near minima, and 48 pushes of the atom. A top is the highest saddle that DFT converged on the lowest route that was found between two states, and was followed down on both sides. A route may begin at any site on the face whose depth is less than −0.8 Å, since moves along the face are taken to be easier. A lower state or route may exist, and a hop this near the face needn't have the bulk's barrier. Last, as a test, each buried state with a film atom over 0.6 Å off its clean site was shaken at random, by about 0.08 Å an atom, and relaxed again. One such shake can miss an unstable state.", "known_errors": ["Our check against measurements, mostly quoted ones, had only lone atoms in pure metals, with no halogen and only two on a lattice site. It added the interstitials' zero-point energies. For the deepest H's energy against the enthalpy of solution in the bulk, in 14 cases (H), rev-vdW-DF2 was off by a mean 0.11 eV (24% of their mean size), and by 21% in the changes between them, which met our mark. The first figure is 42% in RPBE, 52% in BEEF-vdW and 23% in r²SCAN+rVV10. For the face's state against the deepest, beside the enthalpy of segregation, in 15 cases (C, S, Si and H), rev-vdW-DF2 was off by a mean 0.29 eV (23% of their mean size), and by 56% in the changes between them, which missed our mark. The first figure is 25% in RPBE, 25% in BEEF-vdW and 30% in r²SCAN+rVV10. Those on a lattice site were off by 0.70 eV (50%) and 0.75 eV (79%), against measurements that we had marked beforehand as weak.", "For the barriers against measured ones, most of which are of diffusion in the bulk and were set beside the inner hop's, in 15 cases (C, H, N and O), rev-vdW-DF2 was off by a mean 0.24 eV (18% of their mean size), and by 34% in the changes between them, which missed our mark. The first figure is 17% in RPBE, 19% in BEEF-vdW and 19% in r²SCAN+rVV10.", "In random samples, the differences between a case's states and tops moved by a mean 0.01 eV (1% of their mean size) and at most 0.10 eV, in 174 cases, with two more k-points each way in rev-vdW-DF2. Lone atoms' formation energies then moved by a mean 0.01 eV (1% of their mean size) and at most 0.14 eV, in 171 cases. The Bader charges' grid wasn't tested.", "Our DFT code, a second code with its own datasets, differed on the energies between states and tops by a mean 0.02 eV (1% of their mean size) and at most 0.14 eV, in 122 cases, and in r²SCAN+rVV10 by a mean 0.02 eV (1% of their mean size) and at most 0.15 eV, in 122 cases. It didn't repeat the formation energies.", "On lattice sites, a larger slab moved those differences in rev-vdW-DF2 by a mean 0.11 eV (13% of their mean size) and at most 0.53 eV, in 18 cases, and the formation energies by a mean 0.09 eV (5% of their mean size) and at most 0.59 eV, in 20 cases.", "Between the atoms, a larger slab moved those differences in rev-vdW-DF2 by a mean 0.08 eV (4% of their mean size) and at most 0.37 eV, in 9 cases, and the formation energies by a mean 0.05 eV (4% of their mean size) and at most 0.20 eV, in 9 cases.", "With three times the starts, on the same potential, 1 of 119 states and 1 of 15 tops were new or over 0.05 eV lower."], "states": {"on the face": {"mean_formation_energy_eV": {"from": "HF less ½ H2, in the gas", "rev-vdW-DF2": -1.66, "RPBE": -1.34, "BEEF-vdW": -1.6, "r²SCAN+rVV10": -1.8, "range": "0.46 eV, 29% of their mean size", "signs": "agree"}, "in_rev-vdW-DF2": {"depth_Å": -1.81, "height_over_the_clean_face's_outermost_atoms_Å": 1.6, "nearest_neighbours_Å": {"Mo": [2.09, 2.15]}, "nearest_other_guest_Å": 3.1, "bader_charge_e": -0.68, "largest_move_of_a_film_atom_Å": 0.41, "strain_energy_of_the_film_without_its_guests_on_the_structures_mesh_eV": 0.45, "wavenumbers_cm-1": "149 216 403", "it_and_its_neighbours_Å": "F 0.00 0.00 1.60; Mo -0.96 -0.96 0.02; Mo 1.09 1.09 0.10; F 2.19 2.19 1.62; F -2.21 2.18 1.49; F 2.18 -2.21 1.49"}}, "shallow": {"energy_over_that_on_the_face_eV": {"rev-vdW-DF2": 5.0, "RPBE": 5.09, "BEEF-vdW": 4.98, "r²SCAN+rVV10": 4.98, "range": "0.11 eV, 2% of their mean size", "signs": "agree"}, "in_rev-vdW-DF2": {"depth_Å": 1.09, "height_over_the_clean_face's_outermost_atoms_Å": -1.64, "nearest_neighbours_Å": {"Mo": [2.07, 2.08, 2.19, 2.2]}, "nearest_other_guest_Å": 2.54, "bader_charge_e": -0.79, "largest_move_of_a_film_atom_Å": 0.94, "strain_energy_of_the_film_without_its_guests_on_the_structures_mesh_eV": 3.37, "wavenumbers_cm-1": "302 313 510", "it_and_its_neighbours_Å": "F 0.00 0.00 -1.64; Mo -1.43 1.46 -1.32; Mo 1.23 -1.33 -0.62; Mo 1.01 1.29 -3.11; Mo -1.29 -1.00 -3.11; F -0.26 -4.42 1.73; F 4.34 -4.30 1.77; F 0.08 -0.19 0.89"}}, "deep": {"energy_over_that_on_the_face_eV": {"rev-vdW-DF2": 5.49, "RPBE": 5.65, "BEEF-vdW": 5.58, "r²SCAN+rVV10": 5.63, "range": "0.16 eV, 3% of their mean size", "signs": "agree"}, "in_rev-vdW-DF2": {"depth_Å": 2.17, "height_over_the_clean_face's_outermost_atoms_Å": -2.73, "nearest_neighbours_Å": {"Mo": [2.07, 2.07, 2.08, 2.09]}, "nearest_other_guest_Å": 4.49, "bader_charge_e": -0.81, "largest_move_of_a_film_atom_Å": 0.66, "strain_energy_of_the_film_without_its_guests_on_the_structures_mesh_eV": 2.37, "wavenumbers_cm-1": "327 456 482", "it_and_its_neighbours_Å": "F 0.00 0.00 -2.73; Mo 1.98 0.51 -3.00; Mo -0.50 -1.99 -3.00; Mo -0.46 0.45 -4.71; Mo -0.74 0.61 -0.86; F -3.84 -0.85 1.70; F 0.83 -0.92 1.59; F -3.72 3.88 1.58"}}}, "barriers": {"rates": "By transition-state theory for one atom, at kT/h over the highest in free energy of the top and the two states, with no tunnelling or count of equivalent paths. Only that atom vibrates, harmonically and as in rev-vdW-DF2, with modes under 50 cm⁻¹ raised to that. At a top it has the two modes across its own motion.", "°C": [200, 300, 400], "from the face to the shallow state": "Unknown, which doesn't show that it's high. The search hadn't ended after 130 DFT calculations.", "from the shallow state to the deep state": {"route": "PET-MAD's route has 7 saddles, of which DFT tried the highest 3. DFT tried the tops of 3 routes.", "inward": {"no_single_barrier_or_rate": "In rev-vdW-DF2 on the structures' mesh, the route passes a minimum 4.84 eV under this state, at a depth of -1.8 Å, from which it has to climb 5.54 eV. That minimum would hold the atom, and the top's height wouldn't give the time that this way takes.", "top_over_this_state_eV": {"rev-vdW-DF2": 0.68, "RPBE": 0.68, "BEEF-vdW": 0.73, "r²SCAN+rVV10": 0.79, "range": "0.11 eV, 15% of their mean size"}}, "outward": {"no_single_barrier_or_rate": "In rev-vdW-DF2 on the structures' mesh, the route passes a minimum 5.33 eV under this state, at a depth of -1.8 Å, from which it has to climb 4.87 eV. That minimum would hold the atom, and the top's height wouldn't give the time that this way takes.", "top_over_this_state_eV": {"rev-vdW-DF2": 0.19, "RPBE": 0.12, "BEEF-vdW": 0.13, "r²SCAN+rVV10": 0.14, "range": "0.07 eV, 48% of their mean size"}}, "top_in_rev-vdW-DF2": {"depth_Å": 2.0, "height_over_the_clean_face's_outermost_atoms_Å": -2.53, "nearest_neighbours_Å": {"Mo": [2.02, 2.02, 2.09, 2.33, 2.39]}, "nearest_other_guest_Å": 4.72, "bader_charge_e": -0.81, "largest_move_of_a_film_atom_Å": 0.55, "strain_energy_of_the_film_without_its_guests_on_the_structures_mesh_eV": 2.54, "wavenumbers_cm-1": "447 582", "it_and_its_neighbours_Å": "F 0.00 0.00 -2.53; Mo 0.97 -1.68 -3.09; Mo -1.70 0.95 -3.07; Mo 1.00 1.04 -1.01; Mo -1.43 -1.39 -1.33; Mo 0.80 0.79 -4.63; F 2.12 4.28 1.68; F -2.52 4.29 1.62; F 2.10 -0.61 1.65"}, "minima_on_its_two_sides_in_rev-vdW-DF2": {"outer": {"is": "on the face", "depth_Å": -1.78, "eV_against_the_top_on_the_structures_mesh": -5.54}, "inner": {"is": "deep", "depth_Å": 2.22, "eV_against_the_top_on_the_structures_mesh": -0.16}}}}, "run_times": ["rev-vdW-DF2 single points on a crystal at several volumes in VASP (1 atoms): 353 s on 16 vCPUs (AMD EPYC).", "RPBE single points on a crystal at several volumes in VASP (1 atoms): 25 s on 16 vCPUs (AMD EPYC).", "BEEF-vdW single points on a crystal at several volumes in VASP (1 atoms): 420 s on 16 vCPUs (AMD EPYC).", "r²SCAN+rVV10 single points on a crystal at several volumes in VASP (1 atoms): 94 s on 16 vCPUs (AMD EPYC).", "a search with the learned potential PET-MAD, 8 runs (56 to 60 atoms): 15 to 6,167 s each on 16 vCPUs (AMD EPYC, Intel Xeon).", "rev-vdW-DF2 relaxation of a slab in VASP, with the learned potential PET-MAD choosing the steps, 27 runs (56 to 60 atoms): 1,254 to 8,384 s each on 16 vCPUs (AMD EPYC, Intel Xeon).", "rev-vdW-DF2 single point on a slab in VASP, with Bader's charges by critic2, 9 runs (56 to 60 atoms): 651 to 1,485 s each on 16 vCPUs (AMD EPYC, Intel Xeon).", "RPBE, BEEF-vdW and r²SCAN+rVV10 single points on a slab in VASP, 5 runs (56 to 60 atoms): 3,608 to 5,972 s each on 16 vCPUs (AMD EPYC, Intel Xeon).", "rev-vdW-DF2 test for spin in VASP (56 atoms): 5,127 s on 16 vCPUs (AMD EPYC).", "rev-vdW-DF2 test for spin, force constants of a guest, and single point without it in VASP, 4 runs (60 atoms): 3,781 to 13,086 s each on 16 vCPUs (AMD EPYC, Intel Xeon).", "rev-vdW-DF2 search for a saddle in VASP, with the learned potential PET-MAD choosing the steps, 7 runs (60 atoms): 3,342 to 6,666 s each on 16 vCPUs (AMD EPYC, Intel Xeon).", "rev-vdW-DF2 relaxations from a saddle's two sides in VASP, with the learned potential PET-MAD choosing the steps, 3 runs (60 atoms): 7,447 to 16,855 s each on 16 vCPUs (AMD EPYC, Intel Xeon).", "rev-vdW-DF2 band between two minima in VASP, with the learned potential PET-MAD choosing the steps, 2 runs (60 atoms): 28,927 to 29,296 s each on 32 vCPUs (AMD EPYC).", "rev-vdW-DF2 relaxation of a molecule, and its single points in four functionals, in VASP, 2 runs (2 atoms): 132 to 278 s each on 16 vCPUs (AMD EPYC, Intel Xeon)."]}